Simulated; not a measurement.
{"formula": "YbBe2H6", "space_group": "P-1", "property": "plasma frequency and Fermi velocity", "method": {"name": "r²SCAN", "program": "The DFT code and BoltzTraP2 26.3.1", "known_error": "In our tests on 28 metals, its plasma frequencies missed the measured ones by 13% in the median and were mostly too high, most of all in the magnets Fe and FeSn, at 1.7 and 2.6 times the measured."}, "notes": ["BoltzTraP2 interpolated the bands from 3642 irreducible k-points. The sums over the Fermi surface are at 300 K, without spin–orbit coupling. The plasma frequency is Drude's, unscreened. All electrons are taken to have one mean free path λ, which isn't calculated. Correlations that make electrons heavier are left out.", "The remaining notes are on the crystal's structure and ground state.", "r²SCAN binds trivalent Yb too weakly, by about 0.6 eV for each Yb atom beyond its usual error, and divalent YbCl₂ by 0.4, in our tests against measurement."], "caution": "Some of these results are doubtful; see the notes after them.", "structure": {"cell": {"a": 4.311, "b": 4.037, "c": 5.443, "alpha": 88.42, "beta": 73.26, "gamma": 69.36}, "sites": [["Yb", "1a", 0, 0, 0], ["Be", "2i", 0.4081, 0.371, 0.6537], ["H", "2i", 0.0469, 0.4639, 0.759], ["H", "2i", 0.4316, 0.8333, 0.1756], ["H", "2i", 0.4474, 0.7219, 0.6259]], "relaxed_in": "r²SCAN", "starting_structure": "a calculated one from the Alexandria database"}, "values": {"plasma_frequency_eV": 0.39, "rms_fermi_velocity_1e5_m_per_s": 1.33, "resistivity_times_mean_free_path_1e-16_ohm_m2": 616, "lowest_plasma_frequency_eV": 0.19, "highest_plasma_frequency_eV": 0.51, "resistivity_times_mean_free_path_along_best_axis_1e-16_ohm_m2": 404, "resistivity_times_mean_free_path_along_worst_axis_1e-16_ohm_m2": null}, "ground_state": {"method": "r²SCAN", "program": "dft", "energy_above_hull_meV_per_atom": 77, "magnetic_order": "none"}, "notes_on_the_results": {"notes": ["The plasma frequency is 0.51 eV at 7° from b, 0.41 at 11° from the normal to the ab plane and 0.19 at 28° from a, with a root mean square of 0.39. On their own k-mesh, these sums have 0.031 states per eV and atom at the Fermi level.", "The resistivity times λ is 404 × 10⁻¹⁶ Ω m² at 14° from b, 639 at 15° from [1−1−1] and 1200 at 26° from [1−11], with a harmonic mean of 616. A product of over 999 isn't given as a value, since it is only rough, and the k-mesh's noise can make it far too low.", "A plasma frequency under 0.2 eV may be mostly the k-mesh's noise.", "r²SCAN puts ytterbium's filled 4f states too high, so the real crystal may be a semiconductor, with no Fermi surface.", "In this method it has few carriers, whose number rests on a slight overlap of the bands, so these figures are only rough.", "The remaining notes are on the crystal's structure and ground state.", "r²SCAN puts ytterbium's filled 4f states too high, which often closes a gap. In that functional the crystal's electrons nearly fill whole bands, so the real one may well be a semiconductor.", "Spin–orbit coupling takes the ground state's density of states at the Fermi level from 0.05 to 0.97 per eV per atom. So large a change may come from a sharp peak, and is then unreliable."]}, "run_times": {"this_property": ["r²SCAN single point with band energies, 6 runs (9 atoms, 560 k-points): from 6 s (bands at 484 k-points) to 13 s (bands at 1,821 k-points) on 16 vCPUs (Intel Xeon), summing to 56 s.", "BoltzTraP2, band interpolation and Boltzmann transport, 2 runs (9 atoms, 8 bands): 6 s (484 irreducible k-points) and 9 s (1,262 irreducible k-points) on 4 vCPUs (Intel Xeon).", "BoltzTraP2, band interpolation and Boltzmann transport (9 atoms, 8 bands, 3,642 irreducible k-points): 28 s on 32 vCPUs (AMD EPYC).", "Together these used 31 vCPU-minutes."]}}